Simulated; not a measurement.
{"formula": "Ca2YAg", "space_group": "P4mm", "property": "Bader charges", "method": {"name": "r²SCAN, with Bader's analysis of the density", "program": "our DFT code", "known_error": "In our tests on over 100 crystals, our DFT code's and VASP's mean charges of an element differed by 0.01 e in the median, and by about 0.3 e at most, in perchlorates, where our DFT code's match a calculation with all the electrons."}, "notes": ["Sites are numbered by element in the order of the structure's list, and are given only where an element's atoms differ by 0.05 e or more.", "A Bader charge is not an oxidation state: in a salt it's usually smaller, and in an alloy it also counts how the atoms share the space.", "Our own script averages the atoms' charges, and gives any maximum of the density on a bond between two like atoms of a non-metal or metalloid to those atoms.", "Electrons between the atoms, as in an electride, count as an atom's unless the density has a maximum there.", "The remaining notes are on the crystal's structure and ground state.", "r²SCAN can give a metal moments that are too large, or that the real one lacks, and can choose the wrong order."], "caution": "The crystal's structure or ground state is in some doubt; see the notes after the results.", "structure": {"cell": {"a": 3.698, "c": 9.501}, "sites": [["Ca", "1a", 0, 0, 0], ["Ca", "1b", 0.5, 0.5, 0.3304], ["Y", "1a", 0, 0, 0.6286], ["Ag", "1b", 0.5, 0.5, 0.796]], "relaxed_in": "r²SCAN", "starting_structure": "a calculated one from the Alexandria database"}, "values": {"mean_charges_e": {"Ca": 0.9, "Y": 0.27, "Ag": -2.06}, "charges_of_unlike_sites_e": {"Ca1": 0.94, "Ca2": 0.86}, "mean_basin_volumes_Å3": {"Ca": 25.1, "Y": 38.7, "Ag": 41.0}}, "ground_state": {"method": "r²SCAN", "program": "our DFT code", "energy_above_hull_meV_per_atom": 56, "magnetic_order": "ferromagnetic", "kind_of_order_is_decided_in_this_method": false}, "notes_on_the_results": {"notes": ["The remaining notes are on the crystal's structure and ground state.", "The magnetic order is undecided, since a rougher run with opposed spins, which are slight within the atomic spheres, ended near or below parallel spins and wasn't followed up."]}, "run_times": {"this_property": ["Our DFT code, r²SCAN single point with Bader charges (4 atoms, 1,620 k-points, spin-polarised): 2.0 min on 4 vCPUs (AMD EPYC)."]}}